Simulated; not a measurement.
{"formula": "AgMn6(P3O10)(P2O7)2", "space_group": "P2_1/m", "property": "band gap", "method": {"name": "HSE06, without phonons or spin–orbit coupling", "program": "dft", "known_error": "In our tests on eight chalcogenides of divalent manganese, HSE06 missed the measured gap by 0.3 eV on average, and was about 1 eV too narrow in the one oxide."}, "notes": ["The least direct gap is taken within one spin.", "Excitations within a partly filled d shell can absorb light far below this gap.", "Coordinates of k are in the reciprocal axes of the conventional cell.", "The remaining notes are on the crystal's structure and ground state.", "r²SCAN+U can choose the wrong magnetic order, or give one to a crystal that really has none."], "caution": "The crystal's structure or ground state is in some doubt; see the notes after the results.", "values": {"band_gap_eV": 3.69, "gap_type": "between opposite spins", "valence_top_at": "zone-boundary point k = (0, 0, 0.5)", "conduction_bottom_at": "Γ", "least_direct_gap_eV": 4.04, "least_direct_gap_at": "Γ", "sizes_of_the_largest_moments_within_atomic_spheres_μB": {"Mn": 4.28}}, "structure": {"cell": {"a": 5.361, "b": 26.701, "c": 6.587, "beta": 107.35}, "sites": [["Ag", "2e", 0.2415, 0.25, 0.4117], ["Mn", "4f", 0.1234, 0.6836, 0.2797], ["Mn", "4f", 0.1835, 0.5441, 0.6853], ["Mn", "4f", 0.2111, 0.0984, 0.0856], ["P", "2e", 0.4544, 0.25, 0.9137], ["P", "4f", 0.2463, 0.6679, 0.8075], ["P", "4f", 0.2894, 0.5244, 0.2048], ["P", "4f", 0.3168, 0.11, 0.6145], ["O", "2e", 0.1664, 0.25, 0.7954], ["O", "2e", 0.6366, 0.25, 0.7772], ["O", "4f", 0.0674, 0.6651, 0.9483], ["O", "4f", 0.1175, 0.6944, 0.5992], ["O", "4f", 0.1277, 0.5481, 0.9973], ["O", "4f", 0.1387, 0.5211, 0.3672], ["O", "4f", 0.142, 0.0957, 0.394], ["O", "4f", 0.1558, 0.1227, 0.7648], ["O", "4f", 0.3856, 0.6195, 0.7899], ["O", "4f", 0.4116, 0.0256, 0.1741], ["O", "4f", 0.4578, 0.0584, 0.7053], ["O", "4f", 0.488, 0.6498, 0.3895], ["O", "4f", 0.4952, 0.7035, 0.9328]], "relaxed_in": "r²SCAN+U (U = 1.7 eV on Mn)", "starting_structure": "a measured one from the Crystallography Open Database"}, "ground_state": {"method": "r²SCAN+U", "program": "dft", "energy_above_hull_meV_per_atom": 0, "band_gap_eV": 2.56, "magnetic_order": "ferrimagnetic", "kind_of_order_is_decided_in_this_method": false}, "notes_on_the_results": {"notes": ["The valence top is in the majority spin, and the conduction bottom in the other.", "The remaining notes are on the crystal's structure and ground state.", "The magnetic order is undecided, since the lowest states are too close to rank with confidence.", "The gap depends on the order: in r²SCAN+U and on the same k-points, another state, with opposed spins and no net moment, has a gap that is 0.14 eV wider."]}, "run_times": {"this_property": ["HSE06 single point with band energies (76 atoms, 9 k-points, bands at 1 k-point, spin-polarised): 1.9 min on 32 vCPUs (AMD EPYC)."]}}